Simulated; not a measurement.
{"formula": "Ag2BeGeSe4", "space_group": "I-4", "property": "surface energy and band edges", "of": {"face": "(1 1 0)", "terminations": ["Se, with AgGe at 0.24 Å beneath it as cut", "Se, with AgBe at 0.16 Å beneath it as cut"]}, "method": {"name": "r²SCAN on a slab, with HSE06 for the band edges that are marked so", "program": "dft", "known_error": "We haven't tested such a face's values against measurement."}, "notes": ["The surface stress is rough: in our test on one face of a metal, it went from 0.8 to 1.9 N/m with the mesh and the thickness.", "The cut breaks 4.6 Ag–Se (2.65 to 2.66 Å), 2.3 Be–Se (2.24 Å) and 2.3 Ge–Se (2.39 Å) bonds per nm², for the two new faces together.", "The slab's two sides differ, so its energy and stress are their means, and any pair of numbers is in the order of the terminations.", "The slab is bare and stoichiometric. A learned potential (PET-OMat) chose its cut and starting positions, from which r²SCAN relaxed it, with its middle held. A reconstruction may have been missed.", "The remaining notes are on the crystal's structure and ground state.", "r²SCAN puts Cu's and Ag's filled d levels too high, so such a compound's gap is typically 0.6 to 1.1 eV too narrow, and can close."], "caution": "Some of these results are doubtful; see the notes after them.", "values": {"mean_surface_energy_J_per_m2": 0.47, "ionisation_energy_eV": null, "electron_affinity_eV": null, "mean_tensile_surface_stress_averaged_over_directions_N_per_m": 0.7, "outer_atoms_move_out_from_slab_middle_A": [{"Se": 0.4}, {"Se": 0.34}]}, "structure": {"cell": {"a": 5.937, "c": 10.444}, "sites": [["Ag", "2a", 0, 0, 0], ["Ag", "2c", 0, 0.5, 0.25], ["Be", "2b", 0, 0, 0.5], ["Ge", "2d", 0, 0.5, 0.75], ["Se", "8g", 0.2022, 0.2414, 0.6183]], "relaxed_in": "r²SCAN", "starting_structure": "a calculated one from the Alexandria database", "slab": {"atoms": 40, "thickness_A": 21.0, "surface_cell": {"a": 6.7, "b": 6.7, "gamma": 102.4}}}, "ground_state": {"method": "r²SCAN", "program": "dft", "energy_above_hull_meV_per_atom": 8, "magnetic_order": "none"}, "notes_on_the_results": {"notes": ["Once relaxed, the slab seems to have an electric field inside, which tilts its levels from one face to the other. So its levels are unreliable, and aren't given as values.", "Relaxing forms new Ag–Ge bonds of 2.67 Å.", "It moves Ge atoms by up to 1.0 Å, so the values are of a face that has rearranged, and may no longer end as it was cut.", "The slab has no gap, because its faces have states of their own or charge passes between them. Moments or a larger reconstruction could open a gap and lower the energy."]}, "run_times": {"this_property": ["The learned potential PET-OMat, first guess at the structure, which DFT may not use (8 atoms): 7 s on 4 vCPUs (Intel Xeon).", "The learned potential PET-OMat, screening and relaxations of candidate slabs, 4 runs (at most 128 atoms): from 69 s (1 face) to 5.2 min (14 faces) on 16 vCPUs, summing to 10 min.", "r²SCAN single point, 28 runs: from 16 s (32 atoms, 6 k-points, cell with vacuum) to 12 min (96 atoms, 30 k-points, cell with vacuum) on 16 vCPUs (AMD EPYC), summing to 79 min.", "r²SCAN single point, 11 runs: from 14 s (8 atoms, 64 k-points) to 1.8 min (32 atoms, 15 k-points, cell with vacuum) on 4 vCPUs, summing to 6.1 min.", "r²SCAN relaxation in a fixed cell, 5 runs (cell with vacuum): from 40 s (24 atoms, 9 k-points, 6 steps) to 3.5 min (48 atoms, 12 k-points, 7 steps) on 16 vCPUs, summing to 9.0 min.", "HSE06 single point with band energies (8 atoms, 75 k-points, bands at 3 k-points): 24 s on 16 vCPUs (AMD EPYC).", "r²SCAN single point with band energies, 2 runs (8 atoms, bands at 1 k-point): 10 s (75 k-points) and 10 s (4×4×4 k-mesh) on 4 vCPUs (AMD EPYC).", "r²SCAN single point with band energies (48 atoms, 15 k-points, bands at 22 k-points, cell with vacuum): 2.3 min on 16 vCPUs (AMD EPYC).", "HSE06 single point, 2 runs (cell with vacuum): 14 min (24 atoms, 9 k-points) and 20 min (32 atoms, 6 k-points) on 16 vCPUs (AMD EPYC).", "Together these used 36 vCPU-hours.", "These runs were for 8 cuts of its faces together."]}}